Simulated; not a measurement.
{"formula": "K2Cu3PdF12", "space_group": "C2", "property": "electric field gradients and quadrupole couplings", "method": {"name": "r²SCAN+U (U = 3 eV on Cu)", "program": "dft", "known_error": "In our tests on 74 crystals, none a known magnet or with a U, 83 quadrupole couplings lay typically 10% from the measured ones, but small ones can be far off, and in four salts with nearly degenerate d orbitals Fe's Mössbauer splittings were mostly 1.6 to 3 times too large."}, "notes": ["The gradients are for atoms at rest. Vzz is the tensor's principal value of largest size. A coupling is the size of eQVzz/h, for the isotope's tabulated quadrupole moment Q (Stone, IAEA, INDC(NDS)-0833, 2021). A site's number counts its element's sites in the structure's order.", "The gradients are those of the magnetic state, whose order, uneven filling of the orbitals or slight distortion can give a site a gradient or an asymmetry that the structure's symmetry forbids. Where it makes a site's atoms differ, the largest is given. An NQR line leaves out the hyperfine field of that order, which would split it.", "The remaining notes are on the crystal's structure and ground state.", "In our tests on five chlorides and bromides, the gap in r²SCAN with a U was up to 1.5 eV too narrow. We have tested no fluoride, whose gap may be several eV too narrow.", "r²SCAN+U can choose the wrong magnetic order, or give one to a crystal that really has none.", "Where Cu is beyond divalent, the gap and the moments can be false: r²SCAN with a U gave both to LaCuO₃, whose films are paramagnetic metals (Wang et al., arXiv:2504.07369, 2025)."], "caution": "Some of these results are doubtful; see the notes after them.", "structure": {"cell": {"a": 12.058, "b": 6.96, "c": 7.71, "beta": 121.23}, "sites": [["K", "4c", 0.0925, 0, 0.304], ["Cu", "2a", 0, 0.541, 0], ["Cu", "4c", 0.248, 0.2984, 0.001], ["Pd", "2b", 0, 0.5606, 0.5], ["F", "4c", 0.0804, 0.5655, 0.3407], ["F", "4c", 0.1162, 0.7626, 0.6605], ["F", "4c", 0.1197, 0.3633, 0.6657], ["F", "4c", 0.1213, 0.7441, 0.0606], ["F", "4c", 0.1243, 0.3422, 0.079], ["F", "4c", 0.1768, 0.0479, 0.9297]], "relaxed_in": "r²SCAN+U (U = 3 eV on Cu)", "starting_structure": "a calculated one from the Alexandria database"}, "values": {"sites": {"K": {"Vzz_1e21_V_per_m2": -0.44, "asymmetry": 0.82, "isotope": "39K", "quadrupole_coupling_size_MHz": 0.642, "highest_NQR_line_MHz": 0.355}, "Cu1": {"Vzz_1e21_V_per_m2": -21.4, "asymmetry": 0.07, "Vzz_axis": "at 86° to its shortest bond (to F)", "isotope": "63Cu", "quadrupole_coupling_size_MHz": 114, "highest_NQR_line_MHz": 56.9}, "Cu2": {"Vzz_1e21_V_per_m2": -21.6, "asymmetry": 0.08, "Vzz_axis": "at 87° to its shortest bond (to F)", "isotope": "63Cu", "quadrupole_coupling_size_MHz": 115, "highest_NQR_line_MHz": 57.4}, "Pd": {"Vzz_1e21_V_per_m2": null}, "F1": {"Vzz_1e21_V_per_m2": 20.7, "asymmetry": 0.11}, "F2": {"Vzz_1e21_V_per_m2": 20.4, "asymmetry": 0.13}, "F3": {"Vzz_1e21_V_per_m2": 21.3, "asymmetry": 0.1}, "F4": {"Vzz_1e21_V_per_m2": 11.1, "asymmetry": 0.5}, "F5": {"Vzz_1e21_V_per_m2": 10.0, "asymmetry": 0.82}, "F6": {"Vzz_1e21_V_per_m2": 10.9, "asymmetry": 0.61}}}, "ground_state": {"method": "r²SCAN+U", "program": "dft", "energy_above_hull_meV_per_atom": 38, "magnetic_order": "antiferromagnetic"}, "notes_on_the_results": {"notes": ["In 10²¹ V/m², Vzz comes out as −0.94 (asymmetry 0.36) at Pd. That isn't given as a value, since it's what is left of large parts that cancel, on which our codes have disagreed.", "By Löwdin's projections, Cu1's d orbitals hold 9.14 electrons, and dxy + dx²−y² − (dxz + dyz)/2 − dz² is −0.76, with z along the axis of Vzz; Cu2's d orbitals hold 9.14 electrons, and dxy + dx²−y² − (dxz + dyz)/2 − dz² is −0.76, with z along the axis of Vzz. These counts move charge from anions to cations, so they compare only between sites with like neighbours, and to about 0.03 electron. A positive imbalance makes Vzz more positive, but uneven p orbitals, which aren't counted, often outweigh it.", "Where the asymmetry is near 1, Vzz's sign and axis say little.", "The remaining notes are on the crystal's structure and ground state.", "The crystal's relaxation began in space group R-3m with 18 atoms in the primitive cell, and didn't keep that symmetry.", "The electrons with a U may settle in several states, and this is the lowest that a search found in this cell."]}, "run_times": {"this_property": ["r²SCAN+U single point with electric field gradients (36 atoms, 100 k-points, spin-polarised): 2.7 min on 16 vCPUs (Intel Xeon).", "r²SCAN+U single point (36 atoms, 100 k-points, spin-polarised): 2.6 min on 16 vCPUs (Intel Xeon).", "Together these used 85 vCPU-minutes."]}}